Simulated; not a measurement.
{"formula": "La2CoO4", "space_group": "I4/mmm", "property": "magnetic ground state among collinear orders", "method": {"name": "r²SCAN+U (U = 2.3 eV on Co)", "program": "dft", "known_error": "On oxides and halides with a U in our tests, it told rightly whether a magnet has a net moment or is an antiferromagnet in 158 of 184, missed measured ordered moments by 0.3 μB on average, and gave an order to 10 of 11 that really have none. Its competing phases and elements may have used one too. Put on one zero, their energies agreed within 0.13 meV per atom in nine of ten, but about one magnetic run in fifty ended in another state."}, "notes": ["The moments are spins alone, and a site's is that within a sphere whose radius is about 0.4 of its atom's shortest bond.", "A label such as O2 counts that element's sites, in the structure's order.", "A real form can lie above another if it is made at high pressure or temperature. DFT can also misrank two forms, as r²SCAN puts rutile above anatase, and hcp Co above bcc.", "In our tests on oxides, the gap in r²SCAN with a U missed measured ones by 0.5 eV on average, and was about as often too wide as too narrow."], "caution": "Some of these results are doubtful; see the notes after them.", "values": {"magnetic_order": "antiferromagnetic", "kind_of_order_is_decided_in_this_method": true, "net_moment_μB_per_formula_unit": 0.0, "site_moments_μB": {"Co": [2.44, -2.44], "O2": [0.04, -0.04]}, "list_of_orders": [{"order": "the ground state's order (spins opposed in all of the Co–Co pairs at 3.90 Å and half at 6.92 Å)", "energy_meV_per_magnetic_atom": -139}, {"order": "spins opposed in half of the Co–Co pairs at 3.90 Å and half at 6.92 Å", "energy_meV_per_magnetic_atom": -76}, {"order": "spins opposed in none of the Co–Co pairs at 3.90 Å and all at 6.92 Å", "energy_meV_per_magnetic_atom": -1.1}, {"order": "parallel spins", "energy_meV_per_magnetic_atom": 0}]}, "structure": {"cell": {"a": 3.885, "c": 12.712}, "sites": [["La", "4e", 0, 0, 0.3623], ["Co", "2a", 0, 0, 0], ["O", "4c", 0, 0.5, 0], ["O", "4e", 0, 0, 0.1811]], "relaxed_in": "r²SCAN+U (U = 2.3 eV on Co)", "starting_structure": "a calculated one from the Materials Project"}, "ground_state": {"method": "r²SCAN+U", "program": "dft", "energy_above_hull_meV_per_atom": 26}, "notes_on_the_results": {"notes": ["By their coarse meshes of k-points, the list's energies can be several meV off.", "Another structure of this formula, one from the Materials Project in space group Cmce, lies 13 meV per atom below the crystal.", "Spins are opposed in all of the Co–Co pairs at 3.88 Å and in none at 5.49 Å. The spins form alternating (110) layers, 2.7 Å apart. The pairs that O bridges at over 140° are Co–O–Co at 3.88 Å (180°), all opposed.", "This is the lowest state found from five collinear starts. The list's distances and energies, per Co, are from rougher runs with fewer k-points, on the structure relaxed from parallel spins. With the two compared states relaxed and with the full k-points, this state lies 141 meV per Co below parallel spins. The list leaves out the state without moments, which lies at +1422. In the list, the states at −1.1 and 0 are metals.", "The electrons with a U may settle in several states, and this is the lowest that a search found in this cell."]}}